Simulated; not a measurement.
{"formula": "VCrMn3", "space_group": "Cmcm", "property": "altermagnetism and spin splitting", "method": {"name": "r²SCAN", "program": "dft", "known_error": "Its classing of a given order agreed with a second analysis for all 137 antiferromagnets in our tests, so it is as sure as the calculated order and structure."}, "notes": ["The remaining notes are on the crystal's structure and ground state.", "r²SCAN can give a metal moments that are too large, or that the real one lacks, and can choose the wrong order.", "r²SCAN's large moments on Mn made several metals' volumes over 5% too large in our tests."], "caution": "The crystal's structure or ground state is in some doubt; see the notes after the results.", "structure": {"cell": {"a": 4.285, "b": 15.361, "c": 4.285}, "sites": [["V", "4c", 0, 0.1498, 0.25], ["Cr", "4c", 0, 0.3492, 0.25], ["Mn", "4c", 0, 0.5509, 0.25], ["Mn", "4c", 0, 0.7506, 0.25], ["Mn", "4c", 0, 0.9489, 0.25]], "relaxed_in": "r²SCAN", "starting_structure": "a calculated one from the Alexandria database"}, "values": {"is_altermagnet": false, "largest_spin_moment_within_a_sphere_μB": 3.57}, "ground_state": {"method": "r²SCAN", "program": "dft", "energy_above_hull_meV_per_atom": 0, "magnetic_order": "antiferromagnetic"}, "notes_on_the_results": {"notes": ["In the calculated order, spins are opposed in all of the Mn3–V pairs at 2.63 Å and in all of the Mn1–V pairs at 2.63 Å. An element's sites are numbered as they come in the structure. The real crystal's pattern can be another.", "It isn't an altermagnet, since a translation takes one spin's atoms to the other's, which makes the two spins' bands the same at every k-point. None of the orders that were searched is one.", "The remaining notes are on the crystal's structure and ground state.", "Against the structure on which the magnetic orders were first compared, the lowest one's relaxation strains the crystal by up to 2.7% and shifts atoms by up to 0.10 Å."]}}